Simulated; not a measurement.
{"title": "Zr dissolved in Al₃Sc", "series": ["Guests in Al₃Sc, on the Al site", "Guests in Al₃Sc, on the Sc site", "Zr in intermetallic compounds, on a host atom's site"], "method": "Plane-wave PAW DFT in our DFT code, in a neutral periodic cell of the ideal crystal, of fixed size, at 0 K, with no zero-point energy or spin–orbit coupling. The learned potential PET-OMat-S 1.0 proposed starting structures, and gives none of the values. r²SCAN relaxed them with quicker settings: a 2×2×2 k-mesh, a smearing of 0.2 eV, coarser grids, larger cores for a host's late metals, and plane waves that fade out around 390 eV. r²SCAN's energies are single points at those structures, on a 6×6×6 mesh (interpolated from a coarser one) with that cutoff at 390 eV and a search for lower electronic and magnetic states, and are extrapolated from a smearing of 0.1 eV to none. PBEsol, RPBE and optB86b-vdW gave single points on the coarse mesh, with spin only where r²SCAN has moments and with those structures stretched to each one's own lattice, and take r²SCAN's correction for the mesh.", "definitions": "A solution energy is that of putting one guest atom in the crystal, and is positive where that costs energy. The guest comes from hexagonal close-packed Zr. A removed host atom goes to a reservoir at either of two limits. Each is where the host meets that pure element (face-centred cubic Al; hexagonal close-packed Sc) or, if that comes first, where the other element's vacancies cost nothing. Each method has its own limits, which are named as in r²SCAN. These are outer bounds, which ignore antisites, the host's other compounds and any that the guest would form. A relaxation volume is by how much the defect would swell a free crystal, from the cell's pressure. The strain energy is roughly what that swelling would take off the solution energy, and hasn't been taken off. A route's highest saddle includes the making of any vacancy, and so is its activation energy in equilibrium, along its easiest direction. Routes and sites that aren't listed aren't compared, and may be lower.", "known_errors": "These solution energies haven't been checked against measurements. In compounds, activation energies were on average 51% off the measured ones, and 9 of 10 were too high. That misses our mark for the values. In tests, a final mesh 1.6 times as dense moved 9 solution energies by 0.03 eV on average (0.9% of their size, and 0.06 eV at most). Cells of twice the size moved 15 solution energies by 0.05 eV on average (1.4% of their size, and 0.19 eV at most). VASP in our DFT code's place moved 9 solution energies by 0.01 eV on average (0.3% of their size, and 0.03 eV at most).", "doubts": ["Some of these results are doubtful; see the notes after them."], "host": {"name": "Al₃Sc", "structure": "Cu₃Au type", "space_group": "Pm-3m (221)", "r²SCAN lattice constants, Å": [4.087, 4.087, 4.087], "r²SCAN bulk modulus, GPa": 94, "supercell": "108 sites, at least 12.26 Å from their images", "formation energy, eV per atom": {"r²SCAN": -0.49, "PBEsol": -0.47, "RPBE": -0.44, "optB86b-vdW": -0.48}, "r²SCAN mean Bader charges, e": {"Al": -0.42, "Sc": 1.25}, "r²SCAN chemical potentials, in eV from the pure elements'": {"Al-rich": {"Al": 0.0, "Sc": -1.97}, "Sc-rich": {"Al": -0.66, "Sc": 0.0}}}, "sites": {"on the Al site": {"solution energy, eV": {"against pure Al": {"r²SCAN": 1.16, "PBEsol": 1.11, "RPBE": 0.98, "optB86b-vdW": 1.08}, "Al-rich": {"r²SCAN": 1.16, "PBEsol": 1.11, "RPBE": 0.98, "optB86b-vdW": 1.08}, "Sc-rich": {"r²SCAN": 0.51, "PBEsol": 0.48, "RPBE": 0.4, "optB86b-vdW": 0.44}}, "agreement": "r²SCAN, PBEsol, RPBE and optB86b-vdW put its value against pure Al from 0.98 to 1.16 eV, a spread of 16% of r²SCAN's value.", "in r²SCAN": {"guest's nearest atoms' distances, Å": {"Al": [2.88, 2.88, 2.88, 2.88, 2.88, 2.88, 2.88, 2.88], "Sc": [2.98, 2.98, 2.98, 2.98]}, "guest's Bader charge, e": 0.49, "guest's Bader volume, Å³": 18.1, "guest's moment, μB": 0.0, "relaxation volume, Å³": 13.7, "those distances in the perfect crystal, Å": {"Al": [2.89, 2.89, 2.89, 2.89, 2.89, 2.89, 2.89, 2.89], "Sc": [2.89, 2.89, 2.89, 2.89]}, "guest's distance from the site, Å": 0.0, "largest move of a host atom, Å": 0.09, "strain energy of the fixed cell, eV": 0.03, "atoms around the guest (x y z from it, Å)": "Al 0.00 2.03 2.04; Al 0.00 -2.03 2.04; Al -2.03 0.00 2.04; Al 2.03 0.00 2.04; Al 0.00 2.03 -2.04; Al 0.00 -2.03 -2.04; Al 2.03 0.00 -2.04; Al -2.03 0.00 -2.04; Sc 2.11 -2.11 0.00; Sc -2.11 -2.11 0.00; Sc -2.11 2.11 0.00; Sc 2.11 2.11 0.00"}}, "on the Sc site": {"solution energy, eV": {"against pure Sc": {"r²SCAN": -0.15, "PBEsol": -0.11, "RPBE": -0.15, "optB86b-vdW": -0.05}, "Al-rich": {"r²SCAN": -2.12, "PBEsol": -2.0, "RPBE": -1.9, "optB86b-vdW": -1.97}, "Sc-rich": {"r²SCAN": -0.15, "PBEsol": -0.11, "RPBE": -0.15, "optB86b-vdW": -0.05}}, "agreement": "r²SCAN, PBEsol, RPBE and optB86b-vdW put its value against pure Sc from -0.15 to -0.05 eV, a spread of 67% of r²SCAN's value.", "in r²SCAN": {"guest's nearest atoms' distances, Å": {"Al": [2.9, 2.9, 2.9, 2.9, 2.9, 2.9, 2.9, 2.9, 2.9, 2.9, 2.9, 2.9]}, "guest's Bader charge, e": 0.84, "guest's Bader volume, Å³": 16.5, "guest's moment, μB": 0.0, "relaxation volume, Å³": -0.4, "those distances in the perfect crystal, Å": {"Al": [2.89, 2.89, 2.89, 2.89, 2.89, 2.89, 2.89, 2.89, 2.89, 2.89, 2.89, 2.89]}, "guest's distance from the site, Å": 0.0, "largest move of a host atom, Å": 0.01, "strain energy of the fixed cell, eV": 0.0, "atoms around the guest (x y z from it, Å)": "Al -2.05 -2.05 0.00; Al 0.00 -2.05 2.05; Al -2.05 0.00 2.05; Al 0.00 -2.05 -2.05; Al 2.05 0.00 2.05; Al -2.05 0.00 -2.05; Al 2.05 -2.05 0.00; Al 0.00 2.05 2.05; Al 2.05 0.00 -2.05; Al -2.05 2.05 0.00; Al 0.00 2.05 -2.05; Al 2.05 2.05 0.00"}}}, "compared": {"Al-rich": {"lowest of these sites": {"r²SCAN": "Sc site", "PBEsol": "Sc site", "RPBE": "Sc site", "optB86b-vdW": "Sc site"}, "each route's highest saddle over the guest on its lowest site, eV": {"by Al vacancies": {"r²SCAN": 5.88, "PBEsol": 5.68, "RPBE": 5.16, "optB86b-vdW": 5.45}}}, "Sc-rich": {"lowest of these sites": {"r²SCAN": "Sc site", "PBEsol": "Sc site", "RPBE": "Sc site", "optB86b-vdW": "Sc site"}, "each route's highest saddle over the guest on its lowest site, eV": {"by Al vacancies": {"r²SCAN": 2.6, "PBEsol": 2.52, "RPBE": 2.25, "optB86b-vdW": 2.25}}}}, "notes_on_the_results": {"doubts": ["The route by Al vacancies has doubts, which its own record lists."]}, "run_times": ["r²SCAN relaxation of the perfect supercell, in our DFT code (108 atoms): 33 s on 16 vCPUs (AMD EPYC).", "r²SCAN single points at the full cutoff, on the fine mesh with a search for lower electronic states, and on the coarse mesh, in our DFT code, 2 runs (108 atoms): 419 to 453 s each on 16 vCPUs (AMD EPYC).", "single points in PBEsol, RPBE, optB86b-vdW, in our DFT code, 3 runs (108 atoms): 71 to 131 s each on 8 vCPUs (AMD EPYC).", "relaxations of a reference crystal or molecule in each functional, in our DFT code, 8 runs (1 to 4 atoms): 5 to 22 s each on 8 vCPUs (AMD EPYC, Intel Xeon).", "a search for single sites' forms with the learned potential PET-OMat-S 1.0, which only proposes structures, 2 runs (108 atoms): 66 to 68 s each on 4 vCPUs (AMD EPYC).", "r²SCAN relaxations of one site, in our DFT code, 2 runs (108 atoms): 55 to 145 s each on 8 vCPUs (AMD EPYC, Intel Xeon).", "r²SCAN single points at the full cutoff, on the fine mesh with a search for lower electronic states, and on the coarse mesh, in our DFT code (108 atoms): 664 s on 32 vCPUs (AMD EPYC)."]}